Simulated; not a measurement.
{"formula": "ThSF2", "space_group": "Pmmn", "property": "effective masses", "method": {"name": "r²SCAN without spin–orbit coupling or phonons, as the bare bands' conductivity masses, averaged over each edge's carriers at 300 K", "program": "The DFT code and BoltzTraP2 26.3.1"}, "notes": ["A carrier's mass is the harmonic mean over directions.", "The distance to the next band is the least at one k-point, among the states within 0.1 eV of the edge.", "In reality an actinide's 5f bands are much changed by spin–orbit coupling and by correlation, which are left out, so the figures for any edge that is made of them are only a rough guide.", "Coordinates of k are in the reciprocal axes of the conventional cell.", "The remaining notes are on the crystal's structure and ground state.", "The gap of a halide in r²SCAN is typically 25 to 35% too narrow, by our tests."], "caution": "Some of these results are doubtful; see the notes after them.", "structure": {"origin_choice": 2, "cell": {"a": 4.118, "b": 5.264, "c": 5.999}, "sites": [["Th", "2a", 0.25, 0.25, 0.228], ["S", "2b", 0.25, 0.75, 0.4303], ["F", "4e", 0.25, 0.5157, 0.8924]], "relaxed_in": "r²SCAN", "starting_structure": "a calculated one from the Alexandria database"}, "values": {"electron_mass_mₑ": 4.1, "electron_masses_by_direction_mₑ": {"along b": 2.3, "along a": 6.0, "along c": 8.0}, "electron_density_of_states_mass_mₑ": 12, "effective_density_of_conduction_states_at_300_K_per_cm3": 1.1e+21, "conduction_bottom_at": "near k = (0.41, 0.27, 0.5)", "distance_to_the_next_conduction_band_eV": 0.0, "hole_mass_mₑ": 0.69, "hole_masses_by_direction_mₑ": {"along b": 0.36, "along a": 0.84, "along c": 2.6}, "hole_density_of_states_mass_mₑ": 0.86, "effective_density_of_valence_states_at_300_K_per_cm3": 2e+19, "valence_top_at": "Γ", "distance_to_the_next_valence_band_eV": 0.28}, "ground_state": {"method": "r²SCAN", "program": "dft", "energy_above_hull_meV_per_atom": 0, "magnetic_order": "none"}, "notes_on_the_results": {"notes": ["The conduction band comes within 0.02 eV of its bottom at Γ too."], "on_the_method": {"known_error": "We have no test on bands as narrow as its electrons', whose masses depend strongly on the functional, and whose real carriers often hop as small polarons."}}, "run_times": {"this_property": ["r²SCAN single point with band energies, 3 runs (8 atoms, 72 k-points): from 10 s (bands at 1 k-point) to 14 s (bands at 84 k-points) on 4 vCPUs (Intel Xeon), summing to 37 s.", "r²SCAN single point with band energies, 4 runs (8 atoms, 72 k-points): from 4 s (bands at 320 k-points) to 9 s (bands at 257 k-points) on 16 vCPUs, summing to 27 s.", "BoltzTraP2, band interpolation and Boltzmann transport (8 atoms, 8 bands, 699 irreducible k-points): 37 s on 4 vCPUs (Intel Xeon).", "Together these used 12 vCPU-minutes."]}}